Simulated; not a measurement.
{"formula": "CdAlSbS", "space_group": "R3m", "property": "point defect", "of": {"defect": "Ni on Al's site"}, "method": {"name": "r²SCAN+rVV10 supercell at one k-point, searched from several starting structures in PBEsol, corrected for its size, and set against HSE06's band edges", "program": "VASP 6.6.1, with our DFT code for the band edges and the permittivity, and pydefect 0.10.1 for the correction", "known_error": "Twenty-nine levels of Ti to Cu, nearly all in tetrahedral semiconductors, were 0.2 eV from measured ones on average, but both in gaps of over 3.5 eV were 0.8 too high; formation energies were 0.5 eV off for Schottky and Frenkel pairs, nearly all in halides, and a like calculation of neutral oxygen vacancies was 0.8 eV off."}, "notes": ["Charges from +1 to −3 were calculated, in a supercell of 48 atoms whose images lie 11.2 Å apart. There, at one mean-value k-point, away from Γ, VASP relaxed 26 defect structures with PBEsol, and then, with r²SCAN+rVV10, the best at each charge that the defect held. A relaxation stops, often at its first step in the second functional, once it is predicted to gain under 4 meV more in the first or 8 meV in the second, and that gain is counted. One that runs out of steps may have up to 50 meV left. The size correction (after Kumagai and Oba) uses a static permittivity of 10.4 to 10.7 by axis.", "Where Ni has a partly filled d or f shell, its levels are less sure, since r²SCAN misplaces such a shell.", "Only the nearest neighbours are listed, so longer bonds may be left out.", "The remaining notes are on the crystal's structure and ground state.", "Without spin–orbit coupling, a narrow gap in r²SCAN+rVV10 of a compound of Sb, Te, Hg or Tl can be too wide as well as too narrow.", "With spin–orbit coupling a gap in r²SCAN+rVV10 is usually too narrow, so it needn't be nearer the real one than the gap without."], "caution": "Some of these results are doubtful; see the notes after them.", "values": {"host_band_gap_eV": 1.05, "stable_charges": [0, -1], "transition_levels": [{"charges": "0/-1", "above_valence_band_eV": 0.57, "below_conduction_band_eV": 0.48}], "formation_energy_with_fermi_level_at_valence_band_top_eV": {"+1": 2.94, "0": 2.79, "-1": 3.35, "-2": 4.88}, "formation_energy_with_fermi_level_in_mid_gap_eV": 2.79, "growth_for_these_energies": {"favours_the_defect": "most", "chemical_potentials_from_elements_at_0_K_eV": {"Ni": -1.1, "Al": -0.31}, "in_equilibrium_with": ["the phases into which the crystal would decompose, in its place", "elemental Cd", "solid AlSb from the Materials Project", "solid CdSb from the Materials Project", "solid Ni₂Al₃ from the Materials Project"]}, "unpaired_electrons": {"0": 1, "-1": 2}, "capture_of_a_carrier": {"charge_before": -1, "captures": "hole", "zero_phonon_line_eV": 0.57, "relaxation_energy_eV": 0.15, "mean_phonon_energy_meV": 30, "huang_rhys_factor": 5.2, "classical_barrier_to_nonradiative_capture_eV": 0.28, "emission_peak_if_radiative_eV": 0.42, "emission_width_at_300_K_eV": 0.22}}, "structure": {"cell": {"a": 4.267, "c": 20.548}, "sites": [["Cd", "3a", 0, 0, 0], ["Al", "3a", 0, 0, 0.4883], ["Sb", "3a", 0, 0, 0.8657], ["S", "3a", 0, 0, 0.3769]], "relaxed_in": "r²SCAN+rVV10", "starting_structure": "a calculated one, made by putting other elements into a structure from the Materials Project or the Crystallography Open Database and relaxing it with the learned potential PET-OMat"}, "ground_state": {"method": "r²SCAN+rVV10", "program": "our DFT code", "energy_above_hull_meV_per_atom": 36, "magnetic_order": "none"}, "notes_on_the_results": {"notes": ["Aligned by the mean electrostatic potential, HSE06's valence-band top lies 0.22 eV below r²SCAN+rVV10's, and its conduction-band bottom 0.21 eV above r²SCAN+rVV10's, whose gap is 0.62 eV with the supercell's settings. These values leave out spin–orbit coupling, which narrows the ground state's gap by 0.20 eV. Unless it is said below, a deep level stays put while those edges move, so its depth changes by that edge's shift.", "No positive state was found to be stable in the gap (though the crossing (+1/0) lies only 0.15 eV inside the valence band).", "At a charge of −1, with two unpaired electrons and 76% of the atoms' spin on one Ni, it has 1 S at 2.18 Å and 3 Sb at 2.54 Å, where Al had 1 S at 2.29 Å and 3 Sb at 2.62 Å, and lies 0.3 Å off the site. At a charge of 0, with one unpaired electron and 79% of the atoms' spin on one Ni, it has 1 S at 2.16 Å and 3 Sb at 2.50 to 2.54 Å, where Al had 1 S at 2.29 Å and 3 Sb at 2.62 Å, and lies 0.3 Å off the site.", "These energies put the crystal 36 meV per atom above its competing phases of other formulas, so it is taken as level with them, which narrows the chemical potentials' range or fixes them.", "At a charge of −1 the defect can capture a hole from the valence-band top, which frees 0.57 eV. The atoms then move, by 3.4 amu^½ Å in mass-weighted distance, and give 0.15 eV to phonons, so the emission peaks at 0.42 eV. Of that relaxation, 0.05 eV is the correction for the cell's size, mostly for the ions' polarisation beyond it. The motion and its forces are only those within the cell. By the forces that set off that motion, the phonons' mean energy is 30 meV, and so the Huang–Rhys factor is 5.2. That makes the band 0.16 eV wide at half its height in the cold, and 0.22 eV at 300 K. The two states' parabolas cross 0.28 eV up, which is the classical barrier to capture without light. Any error in HSE06's gap passes into these energies. Stiff modes rule the phonons' mean energy, so the Huang–Rhys factor is a lower bound. This isn't the light of a transition within Ni's own d or f shells, which wasn't calculated. In our tests in GaN, this method's emission peaks were 0.15 to 0.9 eV too low.", "With the Fermi level at the valence-band top, the formation energy is 7.14 eV at a charge of −3. By these runs that charge is never stable, and in a larger cell the defect may not keep it."]}, "run_times": {"this_property": ["Our DFT code, r²SCAN single point, 2 runs (4 atoms): 5 s (108 k-points) and 8 s (392 k-points) on 4 vCPUs.", "Our DFT code, r²SCAN single point with band energies, 4 runs (4 atoms, 242 k-points): from 4 s (bands at 12 k-points) to 12 s (bands at 150 k-points) on 4 vCPUs, summing to 28 s.", "Our DFT code, HSE06 single point with band energies (4 atoms, 196 k-points, bands at 1 k-point): 20 s on 16 vCPUs (AMD EPYC 9R45).", "Our DFT code, r²SCAN single point with band energies (4 atoms, 196 k-points, bands at 4 k-points): 3 s on 4 vCPUs (Intel Xeon 6975P-C).", "Our DFT code, r²SCAN DFPT Γ-point phonons, permittivity and Born charges with their ground state (4 atoms, 392 k-points, further k-points of its own for the field's response): 3.9 min on 4 vCPUs (Intel Xeon Platinum 8259CL).", "pydefect, finite-size charge corrections, 28 runs: 1 to 4 s each on 4 vCPUs (AMD EPYC), summing to 76 s.", "Its runs, timed or not, include those on the perfect crystal, and any on an element, but not those behind its hull of competing phases."]}}